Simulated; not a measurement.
{"formula": "Ti2AlN", "space_group": "R-3m", "property": "surface energy and work function", "of": {"face": "(1 0 -1 4)", "termination": "Ti, with AlN at 0.25 Å beneath it as cut"}, "method": {"name": "r²SCAN on a slab", "program": "dft", "known_error": "In our r²SCAN tests, work functions were 0.2 eV too low on average and up to 0.7 (37 faces of 16 crystals), and five elements' mean surface energies within 21% of measurement; compounds' are untested."}, "notes": ["The surface stress is rough: in our test on one face of a metal, it went from 0.8 to 1.9 N/m with the mesh and the thickness.", "The cut breaks 26.2 Ti–Ti (2.90 to 2.97 Å), 8.7 Al–Al (2.97 Å), 8.7 Ti–Al (2.85 Å) and 8.7 Ti–N (2.08 Å) bonds per nm², for the two new faces together.", "The slab is bare and stoichiometric. A learned potential (PET-OMat) chose its cut and starting positions, from which r²SCAN relaxed it. A reconstruction may have been missed, and no other thickness was tried."], "caution": "The crystal's structure or ground state is in some doubt; see the notes after the results.", "structure": {"cell": {"a": 2.973, "c": 20.651}, "sites": [["Ti", "6c", 0, 0, 0.2231], ["Al", "3a", 0, 0, 0], ["N", "3b", 0, 0, 0.5]], "relaxed_in": "r²SCAN", "starting_structure": "a calculated one from the Alexandria database", "slab": {"atoms": 28, "thickness_A": 16.1, "surface_cell": {"a": 2.97, "b": 7.69, "gamma": 90.0}}}, "values": {"surface_energy_J_per_m2": 1.59, "work_function_eV": 3.74, "tensile_surface_stress_averaged_over_directions_N_per_m": 2.6, "outer_atoms_move_out_from_slab_middle_A": {"Ti": -0.08}}, "ground_state": {"method": "r²SCAN", "program": "dft", "energy_above_hull_meV_per_atom": 68, "magnetic_order": "none"}, "notes_on_the_results": {"notes": ["The remaining notes are on the crystal's structure and ground state.", "The crystal lies 68 meV per atom above another structure of this formula, one from the Materials Project in space group P6_3/mmc."]}, "run_times": {"this_property": ["The learned potential PET-OMat, first guess at the structure, which DFT may not use (4 atoms): 13 s on 4 vCPUs (AMD EPYC).", "The learned potential PET-OMat, screening and relaxations of candidate slabs, 3 runs (at most 112 atoms): from 21 s (1 face) to 90 s (13 faces) on 16 vCPUs, summing to 2.5 min.", "r²SCAN relaxation in a fixed cell, 3 runs (cell with vacuum, 5 steps): from 24 s (28 atoms, 65 k-points) to 72 s (24 atoms, 78 k-points) on 16 vCPUs (AMD EPYC), summing to 2.6 min.", "r²SCAN relaxation in a fixed cell (8 atoms, 169 k-points, cell with vacuum, 4 steps): 18 s on 4 vCPUs (AMD EPYC).", "r²SCAN single point, 4 runs: from 20 s (8 atoms, 1,976 k-points) to 72 s (48 atoms, 76 k-points, cell with vacuum) on 16 vCPUs (AMD EPYC), summing to 2.8 min.", "r²SCAN single point, 4 runs: from 16 s (4 atoms, 3,610 k-points) to 56 s (4 atoms, 4,408 k-points) on 4 vCPUs (AMD EPYC), summing to 2.0 min.", "Together these used 2.3 vCPU-hours.", "These runs were for 4 cuts of its faces together."]}}